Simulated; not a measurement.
{"formula": "AgNiF4", "space_group": "P2_1/c", "property": "band gap", "method": {"name": "HSE06, without phonons or spin–orbit coupling", "program": "dft", "known_error": "In our tests on 44 magnetic insulators of 3d metals, HSE06 missed the measured gap, mostly an edge of absorption, by 0.7 eV on average, and was usually too wide."}, "notes": ["HSE06's band edges were sought on its k-mesh, at points where the ground state's bands lie at or near their edges, and where its own levels pointed to a narrower gap. So a place that symmetry doesn't fix is usually taken from those bands, and is only rough.", "Coordinates of k are in the reciprocal axes of the conventional cell.", "The remaining notes are on the crystal's structure and ground state.", "r²SCAN+U can choose the wrong magnetic order, or give one to a crystal that really has none."], "values": {"band_gap_eV": 2.15, "gap_type": "indirect", "valence_top_at": "Γ", "conduction_bottom_at": "near k = (0.33, 0.33, −0.33)", "least_direct_gap_eV": 2.23, "least_direct_gap_at": "zone-boundary point k = (0.5, 0.5, −0.5)", "sizes_of_the_largest_moments_within_atomic_spheres_μB": {"Ni": 1.73, "Ag": 0.6}}, "structure": {"cell": {"a": 5.663, "b": 4.879, "c": 5.674, "beta": 106.18}, "sites": [["Ag", "2a", 0, 0, 0], ["Ni", "2d", 0.5, 0, 0.5], ["F", "4e", 0.1726, 0.1676, 0.4042], ["F", "4e", 0.3687, 0.7093, 0.6847]], "relaxed_in": "r²SCAN+U (U = 2.4 eV on Ni)", "starting_structure": "a calculated one, made by putting other elements into a structure from the Materials Project or the Crystallography Open Database and relaxing it with the learned potential PET-OMat"}, "ground_state": {"method": "r²SCAN+U", "program": "dft", "energy_above_hull_meV_per_atom": 23, "band_gap_eV": 0.76, "magnetic_order": "antiferromagnetic"}, "run_times": {"this_property": ["HSE06 single point with band energies (12 atoms, 54 k-points, bands at 8 k-points, spin-polarised): 43 s on 16 vCPUs (AMD EPYC)."]}}